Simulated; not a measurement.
{"formula": "K4O(NO2)2", "space_group": "Ccce", "property": "spin–orbit splittings at the band edges", "method": {"name": "r²SCAN with spin–orbit coupling", "program": "dft", "known_error": "In our tests on 11 semiconductors with no atom heavier than tellurium, r²SCAN's split-off energies were typically 5% under the measured ones (in Carrier and Wei, arXiv:cond-mat/0403409), while its gaps are usually too narrow, and its spin splittings have had only one test against measurement (Sakano et al., arXiv:1205.3005)."}, "notes": ["The bands, and so the gap, were made self-consistent with spin–orbit coupling, with no atom moved.", "The crystal has an inversion, which with time reversal keeps every level twofold, so no band's spins are split."], "caution": "The crystal's structure or ground state is in some doubt; see the notes after the results.", "values": {"r²SCAN_gap_without_the_coupling_eV": 0.21, "r²SCAN_gap_with_the_coupling_eV": 0.2, "valence_top_at": "Γ", "conduction_bottom_at": "Γ", "valence_spin_splitting_meV": 0, "valence_spin_splitting_coefficient_α_eV_Å": 0, "conduction_spin_splitting_meV": 0, "conduction_spin_splitting_coefficient_α_eV_Å": 0}, "structure": {"origin_choice": 2, "cell": {"a": 7.29, "b": 15.813, "c": 7.215}, "sites": [["K", "8c", 0.25, 0.75, 0], ["K", "8f", 0, 0.0859, 0.25], ["N", "8f", 0, 0.6298, 0.25], ["O", "4a", 0, 0.25, 0.25], ["O", "16i", 0.1046, 0.0874, 0.6469]], "relaxed_in": "r²SCAN", "starting_structure": "a calculated one from the Materials Project"}, "ground_state": {"method": "r²SCAN", "program": "dft", "energy_above_hull_meV_per_atom": 42, "magnetic_order": "none"}, "notes_on_the_results": {"notes": ["Without the coupling, neither edge is a threefold level that lies clear of the other bands, so no split-off energy is given.", "The remaining notes are on the crystal's structure and ground state.", "Learned potentials relaxed some other structures of this formula and put them higher, and DFT didn't calculate them, so one may still be lower.", "In r²SCAN, a gap as narrow as this crystal's is often half the real one, or less."]}, "run_times": {"this_property": ["r²SCAN+SOC single point with band energies (22 atoms, 36 k-points, with a search for the band edges over many further k-points): 43 s on 16 vCPUs (Intel Xeon)."]}}